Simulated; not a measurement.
{"formula": "MgTi8O16", "space_group": "P1", "property": "magnetic ground state among collinear orders", "method": {"name": "r²SCAN+U (U = 1.4 eV on Ti)", "program": "dft", "known_error": "On oxides and halides with a U in our tests, it told rightly whether a magnet has a net moment or is an antiferromagnet in 158 of 184, missed measured ordered moments by 0.3 μB on average, and gave an order to 10 of 11 that really have none. Its competing phases and elements may have used any of our builds. Put on one zero, their energies agreed within 0.13 meV per atom in nine of ten, but about one magnetic run in fifty ended in another state."}, "notes": ["The moments are spins alone, and a site's is that within a sphere whose radius is about 0.4 of its atom's shortest bond.", "A label such as Ti2 counts that element's sites, in the structure's order.", "A U can give moments to a compound with one d electron that really has none, as it does the metal SrVO₃, and VO₂, whose ions really pair.", "With a U, an order of the d orbitals can distort a crystal far more than it really does."], "caution": "Some of these results are doubtful; see the notes after them.", "structure": {"cell": {"a": 5.301, "b": 5.577, "c": 9.343, "alpha": 88.4, "beta": 87.05, "gamma": 89.23}, "sites": [["Mg", "1a", 0, 0, 0], ["Ti", "1a", 0.1116, 0.5708, 0.8525], ["Ti", "1a", 0.1305, 0.0995, 0.6207], ["Ti", "1a", 0.3727, 0.6053, 0.3772], ["Ti", "1a", 0.4161, 0.1143, 0.1404], ["Ti", "1a", 0.5861, 0.8914, 0.8542], ["Ti", "1a", 0.6309, 0.3956, 0.6218], ["Ti", "1a", 0.8732, 0.9076, 0.3763], ["Ti", "1a", 0.8865, 0.4327, 0.1435], ["O", "1a", 0.0388, 0.1024, 0.2146], ["O", "1a", 0.0505, 0.6103, 0.2676], ["O", "1a", 0.1642, 0.3379, 0.0019], ["O", "1a", 0.1714, 0.8462, 0.4812], ["O", "1a", 0.3182, 0.3591, 0.5041], ["O", "1a", 0.3301, 0.8578, 0.9998], ["O", "1a", 0.4471, 0.6166, 0.7724], ["O", "1a", 0.4521, 0.1107, 0.7311], ["O", "1a", 0.5484, 0.3977, 0.2266], ["O", "1a", 0.5539, 0.9003, 0.266], ["O", "1a", 0.6719, 0.6559, 0.4816], ["O", "1a", 0.6765, 0.1565, 0.002], ["O", "1a", 0.8195, 0.1445, 0.504], ["O", "1a", 0.8353, 0.666, 0.9997], ["O", "1a", 0.9559, 0.3877, 0.7297], ["O", "1a", 0.9572, 0.8925, 0.787]], "relaxed_in": "r²SCAN+U (U = 1.4 eV on Ti)", "starting_structure": "a calculated one from the Materials Project"}, "values": {"magnetic_order": "ferromagnetic", "kind_of_order_is_decided_in_this_method": false, "net_moment_μB_per_formula_unit": 2.0, "magnetisation_T": 0.085, "site_moments_μB": {"Ti2": 0.59, "Ti7": 0.09, "Ti1": 0.05, "Ti3": 0.1, "Ti6": 0.6, "Ti5": 0.04, "O13": -0.03, "O5": -0.04}, "list_of_orders": [{"order": "parallel spins", "energy_meV_per_magnetic_atom": 0}, {"order": "spins opposed in none of the Ti2–Ti6 pairs at 3.10 Å, none at 4.71 Å and all of the Ti2–Ti2 pairs at 9.34 Å", "energy_meV_per_magnetic_atom": 0.1}, {"order": "spins opposed in none of the Ti2–Ti6 pairs at 3.10 Å, all at 4.71 Å and all of the Ti2–Ti2 pairs at 9.34 Å", "energy_meV_per_magnetic_atom": 5.0}, {"order": "spins opposed in all of the Ti2–Ti6 pairs at 3.10 Å, none at 4.71 Å and none of the Ti2–Ti2 pairs at 9.34 Å", "energy_meV_per_magnetic_atom": 7.2}]}, "ground_state": {"method": "r²SCAN+U", "program": "dft", "energy_above_hull_meV_per_atom": 57}, "notes_on_the_results": {"notes": ["By their coarse meshes of k-points, the list's energies can be several meV off.", "The crystal's relaxation began in space group P-1 with 25 atoms in the primitive cell, and didn't keep that symmetry.", "The magnetic order is undecided, since the lowest states are too close to rank with confidence. One of them has opposed spins and no net moment, and the values are for another.", "This is the lowest state found from 18 collinear starts. The list's distances and energies, per magnetic atom, are from rougher runs with fewer k-points, on the structure relaxed from parallel spins. With the full k-points, and relaxed only where that promised a gain, the best other state lies 0.1 meV per magnetic atom higher. The list leaves out further states, from +5.0 up. The atoms that count as magnetic here are 1/4 of the Ti.", "The electrons with a U may settle in several states, and this is the lowest that a search found in this cell. The orbitals with a U have less symmetry than the starting structure, and the atoms were free to follow."]}}